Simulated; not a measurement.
{"formula": "Ba3VO5", "space_group": "I4/mcm", "property": "electronic permittivity and Born charges", "method": {"name": "HSE06 perturbation theory, with the ions held, on the structure from r²SCAN+U (U = 1 eV on V), in its magnetic order", "program": "dft", "known_error": "In our tests of HSE06 on 15 magnetic insulators, beside four in which it gave no value or didn't finish, the electronic permittivity was typically 6% from the measured one, and no crystal's mean error was much over 10%, except in two compounds of Eu, whose values were 20 and 51% too high."}, "notes": ["The indices and the reflectance, at normal incidence, hold well below the gap and above the vibrations, and the polarisability is by Clausius and Mossotti's relation. A single permittivity is a mean over directions, and the single index and the reflectance follow from the mean electronic permittivity. The principal indices are listed lowest first, and the birefringence is their spread.", "Tensors have x along a and y in the plane of a and b, and a Born tensor is that of the atom at its site's listed position, with a row for each direction of the field. An element's sites are numbered in the structure's order.", "The remaining notes are on the crystal's structure and ground state.", "r²SCAN+U can choose the wrong magnetic order, or give one to a crystal that really has none.", "A U can give moments to a compound with one d electron that really has none, as it does the metal SrVO₃, and VO₂, whose ions really pair."], "caution": "Some of these results are doubtful; see the notes after them.", "values": {"electronic_permittivity": 3.81, "refractive_index": 1.95, "principal_refractive_indices": [1.95, 1.95, 1.956], "birefringence": 0.006, "reflectance_below_the_gap": 0.104, "electronic_polarisability_Å3_per_formula_unit": 18.1, "electronic_permittivity_tensor": [[3.8, 0, 0], [0, 3.8, 0], [0, 0, 3.82]], "born_charges_e": [{"site": "Ba1", "mean": 2.72, "tensor": [[2.76, 0, 0], [0, 2.76, 0], [0, 0, 2.63]]}, {"site": "Ba2", "mean": 2.79, "tensor": [[2.82, 0.02, 0], [0.02, 2.82, 0], [0, 0, 2.73]]}, {"site": "V", "mean": 3.55, "tensor": [[3.6, 0, 0], [0, 3.6, 0], [0, 0, 3.45]]}, {"site": "O1", "mean": -2.66, "tensor": [[-2.81, 0.31, 0], [-0.31, -2.81, 0], [0, 0, -2.37]]}, {"site": "O2", "mean": -2.3, "tensor": [[-2.3, -0.53, -0.7], [-0.53, -2.3, -0.7], [-0.7, -0.7, -2.29]]}]}, "structure": {"cell": {"a": 7.27, "c": 11.89}, "sites": [["Ba", "4a", 0, 0, 0.25], ["Ba", "8h", 0.1796, 0.6796, 0], ["V", "4b", 0, 0.5, 0.25], ["O", "4c", 0, 0, 0], ["O", "16l", 0.1358, 0.6358, 0.344]], "relaxed_in": "r²SCAN+U (U = 1 eV on V)", "starting_structure": "a calculated one from the Materials Project"}, "ground_state": {"method": "r²SCAN+U", "program": "dft", "energy_above_hull_meV_per_atom": 0, "magnetic_order": "antiferromagnetic", "kind_of_order_is_decided_in_this_method": false}, "notes_on_the_results": {"notes": ["Where the gap without exact exchange is narrow or closed, as it is here, HSE06's electronic permittivity can be far off.", "The structure's stability wasn't tested in HSE06. In PBEsol+U a vibration at Γ is imaginary, at 137i cm⁻¹.", "The remaining notes are on the crystal's structure and ground state.", "The magnetic order is undecided, since the lowest states are too close to rank with confidence.", "The gap depends on the order: in r²SCAN+U and on the same k-points, another state, with a net moment of 1.0 μB per formula unit, has a gap that is 0.17 eV narrower."]}, "run_times": {"this_property": ["HSE06 single point (18 atoms, 3×3×3 k-mesh, spin-polarised): 80 s on 16 vCPUs (AMD EPYC).", "HSE06 DFPT permittivity and Born charges with their ground state (18 atoms, 3×3×3 k-mesh, spin-polarised): 26 min on 16 vCPUs (AMD EPYC).", "Together these used 7.2 vCPU-hours."]}}